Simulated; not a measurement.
{"series": "B in place of the Si on the dangling bonds in a stack of SiO₂ on Si₃N₄", "what_changes": "the site", "about": "These values are gathered from the members' own records, and the series may have further members that aren't given here. A pair of members is compared in the methods that have both. The methods disagree on it if two put it in opposite orders, each by more than any stated margin, and it's otherwise too close to tell if one is within that margin. Signs are counted likewise. A percentage is null where the mean size is within the margin. Agreement between methods doesn't show that they're right.", "quantities": [{"quantity": "the energy that passivation takes up, in eV, with atoms exchanged with their elements and the Fermi level at mid-gap in amorphous Si₃N₄", "methods_and_checks": ["Plane-wave PAW DFT, with waves that fade out about a cutoff of 510 eV and end at 561, the one k-point (¼, ¼, ¼) and 0.01 eV of Gaussian smearing. The meta-GGA r²SCAN and the screened hybrid HSE06 each relaxed all the atoms, at a fixed lattice. The learned potential PET-MAD proposed the forms. Each defect is in its lowest held charge, and a group such as OH is whole unless a note says otherwise. A layer's band edges are calculated apart, in the same functional on a k-mesh, and lined up by the potential at its inner atoms. They are the bulk material's, and lack a thin layer's confinement, though a monolayer's are those of the lone sheet. A crystal's have r²SCAN's shift from spin–orbit coupling, which nothing else has, and a glass's lie in the tails of its bands. Against 10 measured activation energies of H₂'s reaction with dangling bonds and of the H's loss, with zero-point terms, HSE06 was 0.35 eV off on average (16% of their size). That missed our marks, but beat predicting no change between like cases. The others' mean misses were: HISS 0.36 eV (17%), r²SCAN 0.39 eV (18%). At the Si and Ge of a channel, its barriers counted from H₂ in the gas were on average 0.33 eV too low (21%), and its energies to free an H atom 0.48 eV too high (18%). Some of the measured barriers count from H₂ dissolved in the oxide, which could move that first error by 0.1 eV (6%) either way. Those are all in Si, SiGe, SiC or SiO₂, and no other material's, passivant's or step's energy was checked. r²SCAN's anharmonic X–H stretches were on average 2.6% from 12 measured ones, some of them on free surfaces. That failed our check, as it did no better between like cases than predicting no change. Against 10 measured levels of dangling bonds at Si and SiC under SiO₂, HSE06 was 0.58 eV off on average (28% of the gap). That failed our check, as it did no better between like cases than predicting no change. On Si its +1/0 levels were on average 0.31 eV too low (28%), and its 0/−1 levels 0.13 eV too high (12%). On SiC those of a C adatom over a second-layer C, which may not be the measured centre, were 2.01 eV too high (62%). Against 46 measured levels of main-group defects in bulk crystals, placed in the middle of such stacks' channels, HSE06 gave a value for 43, and was 0.13 eV off on average (7% of the gap). That missed our marks, but beat predicting no change between like cases. Against 24 measured levels of transition metals placed likewise, HSE06 was 0.18 eV off on average (13% of the gap). That passed our check. Against 9 measured levels in insulators, which are less surely assigned, HSE06 gave a value for 7, and was 0.54 eV off on average (8% of the insulator's calculated gap), mostly too low. That missed our marks, but beat predicting no change between like cases. Against 36 measured valence offsets at insulators, HSE06 was 0.73 eV off on average (36% of their size), mostly too low. That missed our marks, but beat predicting no change between like cases. HSE06's isotropic hyperfine couplings were a median of 22% from 9 measured ones. That missed our marks, but beat predicting no change between like cases. For SiO₂ on Si₃N₄, the HSE06 barrier for holes from amorphous Si₃N₄ into amorphous SiO₂, as a mean over its interfaces, is 0.28 eV (11%) under one laboratory's measurement. At the nitride's K centre (a dangling bond on Si with three N behind it), HSE06 had the neutral's spin on that Si, as measured, at 6 of 6 sites, and the measured negative U at 2 of 6 sites (with no value at 1). The mean of its two levels was 1.22 eV too low (27% of the gap). This is no independent check. "], "members": [{"member": "a dangling bond on Si, backed by three N, at H91, 6.8 Å into the amorphous Si₃N₄ from interface 1, Si₃N₄ under SiO₂", "note": "At mid-gap HSE06 has the charge +1 when bare, and 0 with the passivant. Bare: In r²SCAN charge 0 lies 0.72 eV lower, by its relaxation alone, once the defect has moved to a site nearby, which isn't counted here. ", "HSE06": -0.72, "HISS": -0.58, "r²SCAN": -0.88}, {"member": "a dangling bond on Si, backed by three N, at H95, 2.0 Å into the amorphous Si₃N₄ from interface 1, Si₃N₄ under SiO₂", "HSE06": -1.24, "HISS": -1.14, "r²SCAN": -1.08}, {"member": "a dangling bond on Si, backed by two N and one O, at H93, 0.7 Å into the amorphous Si₃N₄ from interface 2, Si₃N₄ under SiO₂", "HSE06": -1.87, "HISS": -1.86, "r²SCAN": -1.6}], "agreement": {"margin": 0.05, "all methods": {"on_each_member's_sign": {"agree": 3, "disagree": 0}, "on_each_pair's_order": {"agree": 3, "disagree": 0}}, "HISS against HSE06": {"on_each_member's_sign": {"agree": 3, "disagree": 0}, "on_each_pair's_order": {"agree": 3, "disagree": 0}, "mean_difference": 0.0833, "mean_absolute_difference_as_percent_of_the_mean_size": 6.5, "mean_absolute_difference_in_changes_between_members_as_percent_of_their_mean_size": 11.3}, "r²SCAN against HSE06": {"on_each_member's_sign": {"agree": 3, "disagree": 0}, "on_each_pair's_order": {"agree": 3, "disagree": 0}, "mean_difference": 0.09, "mean_absolute_difference_as_percent_of_the_mean_size": 15.4, "mean_absolute_difference_in_changes_between_members_as_percent_of_their_mean_size": 37.4}}}]}